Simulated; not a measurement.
{"formula": "CsNaH2", "space_group": "P4/nmm", "property": "band gap", "method": {"name": "HSE06, without phonons or spin–orbit coupling, but for the values that name the coupling", "program": "dft", "known_error": "In our tests on 150 semiconductors to which it gave 1 to 4 eV, HSE06 missed the measured gap by 0.3 eV on average, and was up to about 1 eV too narrow in ionic ones."}, "notes": ["HSE06's band edges were sought on its k-mesh, at points where the ground state's bands lie at or near their edges, and where its own levels pointed to a narrower gap. So a place that symmetry doesn't fix is usually taken from those bands, and is only rough.", "Coordinates of k are in the reciprocal axes of the conventional cell."], "values": {"band_gap_eV": 3.69, "gap_type": "indirect", "valence_top_at": "Z", "conduction_bottom_at": "near k = (0.48, 0, 0)", "least_direct_gap_eV": 4.05, "least_direct_gap_at": "near k = (0.48, 0, 0)", "band_gap_with_spin_orbit_eV": 3.69}, "structure": {"origin_choice": 2, "cell": {"a": 4.501, "c": 8.905}, "sites": [["Cs", "2c", 0.25, 0.25, 0.3181], ["Na", "2c", 0.25, 0.25, 0.9196], ["H", "2a", 0.75, 0.25, 0], ["H", "2c", 0.25, 0.25, 0.6669]], "relaxed_in": "r²SCAN", "starting_structure": "a calculated one, made by putting other elements into a structure from the Materials Project or the Crystallography Open Database and relaxing it with the learned potential PET-OMat"}, "ground_state": {"method": "r²SCAN", "program": "dft", "energy_above_hull_meV_per_atom": 2, "band_gap_eV": 3.21, "magnetic_order": "none"}, "notes_on_the_results": {"notes": ["Spin–orbit coupling doesn't change the gap in r²SCAN on this structure, and so is taken not to change HSE06's."]}, "run_times": {"this_property": ["HSE06 single point with band energies (8 atoms, 32 k-points, bands at 2 k-points): 8 s on 16 vCPUs (AMD EPYC).", "r²SCAN+SOC single point with band energies (8 atoms, 75 k-points, with a search for the band edges over many further k-points): 7 s on 16 vCPUs (AMD EPYC).", "Together these used 4.0 vCPU-minutes.", "Of these, the runs added for a study of the band edges with spin–orbit coupling (methods run: r²SCAN+SOC) used 1.9 vCPU-minutes.", "A calculation may also rest on runs that weren't added for it."]}}